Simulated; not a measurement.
{"formula": "TlInNpCl6", "space_group": "P4_2nm", "property": "magnetic ground state among collinear orders", "method": {"name": "r²SCAN+U (U = 1 eV on Np)", "program": "dft", "known_error": "Our tests don't give its error for the magnetic order of a compound of Np or Pu, and it can choose the wrong order, or give one to a crystal that really has none."}, "notes": ["The moments are spins alone, and a site's is that within a sphere whose radius is about 0.4 of its atom's shortest bond.", "The values with spin–orbit coupling rest on a further run, with no atom moved and the spins started along c. All the others leave it out. A small change in an actinide's spin doesn't show that the coupling matters little.", "The moments on neptunium are the spins alone, without the orbital moment, which opposes the spin and is usually as large or larger. The real moments on neptunium, and their order, may be quite different, or they may vanish."], "caution": "Some of these results are doubtful; see the notes after them.", "values": {"magnetic_order": "ferromagnetic", "kind_of_order_is_decided_in_this_method": false, "net_moment_μB_per_formula_unit": 3.0, "magnetisation_T": 0.11, "site_moments_μB": {"Np": 2.89}, "with_spin_orbit": {"sizes_of_spin_moments_μB": {"Np": 2.74}, "net_spin_moment_μB_per_formula_unit": 2.87}, "without_it_on_the_same_k_points": {"sizes_of_spin_moments_μB": {"Np": 2.89}, "net_spin_moment_μB_per_formula_unit": 3.0}, "list_of_orders": [{"order": "spins opposed in half of the Np–Np pairs at 7.00 Å and half at 8.35 Å", "energy_meV_per_magnetic_atom": -0.3}, {"order": "spins opposed in all of the Np–Np pairs at 7.00 Å and half at 8.35 Å", "energy_meV_per_magnetic_atom": -0.3}, {"order": "spins opposed in all of the Np–Np pairs at 7.00 Å and all at 8.35 Å", "energy_meV_per_magnetic_atom": -0.3}, {"order": "spins opposed in all of the Np–Np pairs at 7.00 Å and none at 8.35 Å", "energy_meV_per_magnetic_atom": -0.3}, {"order": "parallel spins", "energy_meV_per_magnetic_atom": 0}]}, "structure": {"cell": {"a": 6.997, "c": 13.44}, "sites": [["Tl", "2a", 0, 0, 0], ["In", "2a", 0, 0, 0.3302], ["Np", "2a", 0, 0, 0.664], ["Cl", "4c", 0.1795, 0.1795, 0.5197], ["Cl", "4c", 0.1837, 0.1837, 0.805], ["Cl", "4c", 0.2358, 0.2358, 0.1654]], "relaxed_in": "r²SCAN+U (U = 1 eV on Np)", "starting_structure": "a calculated one from the Alexandria database"}, "ground_state": {"method": "r²SCAN+U", "program": "dft", "energy_above_hull_meV_per_atom": 143}, "notes_on_the_results": {"notes": ["By their coarse meshes of k-points, the list's energies can be several meV off.", "The lowest orders that were compared lie within 1 meV per magnetic atom of each other, so in this method the crystal would order only below about 10 K, if at all, unless other pairs of spins couple more strongly.", "The magnetic order is undecided, since the lowest states are too close to rank with confidence. One of them has opposed spins and no net moment, and the values are for another.", "No state is clearly lower than this one, of those found from eight collinear starts. The list's distances and energies, per Np, are from rougher runs with fewer k-points, on the structure relaxed from parallel spins. With the full k-points, and relaxed only where that promised a gain, the best other state (spins opposed in all of the pairs at 7.00 Å and half at 8.35 Å) lies 0.3 meV per Np lower. That is so slight that parallel spins are shown by convention. The gap depends on the order: in r²SCAN+U and on the same k-points, another state, with opposed spins and no net moment, has a gap that is 0.13 eV wider. The list leaves out further states, from −0.1 up.", "The electrons with a U may settle in several states, and this is the lowest that a search found in this cell. A run that starts from free atoms' orbitals, with high parallel spins, ends instead in another insulating state. That lies 56 meV per atom above the lowest state that a search of the orbitals finds, with both on a starting guess that a learned potential had relaxed and DFT hadn't."]}}